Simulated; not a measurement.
{"material": "amorphous SiO₂/largely crystalline HfO₂ with an oxide layer of 75% Sn and 25% C", "family": "dipole layers between amorphous silica and largely crystalline hafnia", "design": {"dopant": "C", "codopant": "Sn", "share": 75}, "added_cations_1e14_per_cm2": {"C": 1.81, "Sn": 5.44}, "method": "Learned potentials made this structure. NEP89 quenched the two films, and PET-MAD relaxed them, and then, with every mass set to 25 u, melted the middle of the stack at 5000 K, held it at 3200 K for 4.5 ps, cooled it to 1400 K in 9 ps and then to 100 K, and relaxed it. r²SCAN at 500 eV (PAW, Γ point, dipole correction) then relaxed it for up to 12 steps, towards 0.12 eV/Å. Atoms tagged 0 stayed where the potentials put them, and those tagged 2 moved as one body. The undoped stacks' and crystalline oxides' values were calculated beforehand in the DFT code, with the same PAW files. A threshold shift is the vacuum step of a blank, which is the same stack with a layer of HfO₂, less this stack's. In trials with C alone, no chain of bonds joined the silica to the hafnia in 12 of 16 cells. The shift of such a cell is that of two separate faces with the oxide between them, and not of a bonded gate stack. About half of the carbon was free CO₂.", "check_against_measurements": "This method missed its check: for six elements, differences between mean shifts were 0.32 V off, where 0.25 was allowed and predicting no change gives 0.44. That supports a large change's direction, and not its size. The other quantities are unchecked. No measured shift was compared for C. No measured shift was compared for Sn.", "limits": "There is no silicon channel, gate metal or fixed charge, and the layer was put at the interface by hand. The potentials have no explicit long-range electrostatics. PET-MAD's energies favour large dipoles more than r²SCAN's do, so it probably exaggerates differences between layers. The slab's free faces can set its gap. The melt's height is fixed by an assumed volume for each oxide, which the added thickness mostly repeats.", "note": "This is one small glass. Its step scatters from glass to glass by 0.6 to 1.2 V, depending on the layer, so only the mean of many is a prediction. A state's shares are as the DFT code divides it among the atoms, and another division would give other shares.", "zero_of_the_shifts": "The blank only adds HfO₂ to HfO₂, which should shift nothing, yet its vacuum step lies 0.26 ± 0.05 V from that of the stack with no layer, for an unknown cause. So the zero of these shifts is unsure by about that much, and those from the blank were mostly more negative than the measured ones. This layer's mean shift is negative from the blank and positive from the stack with no layer, so the calculation doesn't show which way it moves a threshold.", "threshold_shift_of_all_cells_V": {"mean": -0.036, "standard_error": 0.083, "cells": 109, "mean_from_the_stack_with_no_layer": 0.243}, "r2SCAN": {"vacuum_step_hafnia_less_silica_eV": -2.793, "slab_gap_eV": 2.931, "highest_filled_state_shares": {"O": 0.96, "Si": 0.01, "Hf": 0.01, "C": 0.0, "Sn": 0.02}, "lowest_empty_state_shares": {"O": 0.49, "Si": 0.0, "Hf": 0.34, "C": 0.01, "Sn": 0.17}, "threshold_shift_V": 1.777, "largest_force_left_eV_per_angstrom": 2.716, "dopants": {"C": {"effective_coordination_number": 2.46, "oxygen_bond_angstrom": 1.212, "share_of_its_oxygens_on_Si": 0.0, "share_of_its_oxygens_on_Hf": 0.4}, "Sn": {"effective_coordination_number": 5.15, "oxygen_bond_angstrom": 2.05, "share_of_its_oxygens_on_Si": 0.15, "share_of_its_oxygens_on_Hf": 0.73}}, "Si_O_Si_bridges": 46, "oxygens_on_one_Si": 4, "O_O_bonds": 0}, "structure_from_the_learned_potentials": {"cell_angstrom": [10.5, 10.5, 30.0], "elements": "O Si O O O Si Si Si Si O O Si O O O O Si O O O O O O Si O Si O O O O O Si O O O O Si O O Si O O Si O Si Si O O O Si Si Si Si O Si Si O Si O O O Si Si O O O O O O O O O O Hf O O O Hf Hf Hf O O O Hf O O O O Hf Hf Hf Hf O Hf Hf O O O O O Hf Hf O O O Hf Hf Hf O O O O O O O Hf O O O O O O O Hf O O Hf Hf Hf O O Hf O O O O Hf O O O O O O Hf O O O O O C O O C Sn O Sn Sn O O O O O Sn O Sn Sn O O", "tags": "100111011111110000011000110101110111101010111000010100011101000001110001222211122121211111112122112221212221222211121112211212122111221122112212111111111111111111111111", "positions_angstrom": [[4.438, 8.124, 11.77], [4.524, 10.298, 6.029], [1.972, 4.996, 6.575], [3.181, 1.181, 12.518], [3.875, 10.326, 19.574], [3.959, 1.521, 11.174], [3.104, 3.962, 7.145], [8.57, 4.178, 13.182], [5.834, 8.487, 11.026], [0.726, 8.33, 10.662], [9.659, 4.165, 11.963], [0.2, 8.152, 12.214], [3.258, 9.678, 14.564], [7.585, 2.558, 10.236], [4.598, 0.019, 7.667], [3.506, 0.895, 5.366], [0.924, 6.164, 7.04], [7.426, 4.479, 6.422], [9.435, 8.549, 8.739], [0.977, 1.468, 14.535], [6.715, 9.683, 11.619], [1.912, 10.171, 6.971], [0.801, 6.593, 8.609], [9.848, 1.529, 6.373], [1.861, 1.32, 20.516], [6.758, 5.936, 12.092], [3.828, 8.836, 5.805], [8.174, 0.997, 12.305], [4.62, 3.964, 6.478], [7.93, 5.69, 13.182], [3.474, 5.691, 11.163], [10.361, 7.502, 9.544], [3.237, 8.404, 8.323], [3.72, 0.274, 10.074], [9.21, 3.741, 14.554], [0.331, 6.527, 12.489], [2.32, 8.395, 14.35], [7.57, 10.186, 7.622], [7.283, 3.226, 12.871], [2.565, 8.672, 6.849], [9.256, 8.949, 12.215], [9.697, 3.078, 6.78], [7.1, 2.095, 11.731], [6.873, 7.281, 11.216], [3.991, 6.672, 12.374], [2.15, 1.126, 6.249], [9.974, 0.565, 7.686], [9.91, 5.659, 6.656], [6.497, 2.114, 7.009], [2.88, 4.465, 10.229], [7.138, 0.727, 6.439], [8.287, 10.073, 11.554], [8.919, 4.444, 7.128], [8.658, 4.427, 8.746], [4.135, 9.626, 8.952], [7.347, 4.04, 9.635], [5.441, 8.837, 9.508], [0.023, 5.374, 11.338], [6.092, 4.233, 8.624], [1.094, 8.838, 13.358], [2.488, 2.455, 7.145], [8.942, 10.105, 8.504], [6.124, 3.7, 7.081], [1.508, 7.546, 6.366], [8.492, 1.073, 5.594], [6.884, 4.876, 10.899], [8.73, 0.007, 10.047], [9.589, 6.32, 10.357], [3.309, 4.565, 8.61], [6.03, 0.002, 5.493], [0.724, 1.404, 5.516], [3.41, 2.97, 10.616], [3.626, 2.694, 22.816], [5.376, 3.81, 23.098], [0.129, 5.22, 22.616], [5.369, 5.181, 24.566], [3.189, 5.128, 18.425], [7.195, 10.105, 20.301], [0.106, 4.646, 20.368], [7.129, 1.227, 24.207], [7.126, 10.47, 22.625], [10.318, 1.283, 16.812], [1.875, 10.431, 24.579], [7.025, 3.049, 20.398], [7.123, 7.944, 22.808], [7.808, 10.308, 18.318], [9.117, 3.51, 17.105], [5.618, 4.359, 16.843], [3.587, 8.534, 20.228], [1.796, 6.451, 17.534], [3.9, 1.539, 20.492], [7.43, 4.652, 17.447], [3.614, 5.221, 22.616], [1.613, 1.644, 18.344], [8.879, 3.809, 23.1], [8.872, 5.184, 24.567], [2.169, 0.156, 17.157], [5.07, 3.714, 20.938], [8.881, 10.431, 24.577], [5.376, 10.432, 24.58], [5.373, 9.062, 23.107], [7.033, 6.625, 20.631], [3.623, 10.47, 22.624], [1.657, 8.055, 15.858], [0.128, 2.694, 22.818], [3.619, 6.472, 24.201], [1.876, 3.811, 23.104], [10.429, 0.793, 20.731], [0.128, 10.472, 22.619], [0.122, 7.946, 22.811], [5.38, 2.374, 24.627], [1.868, 7.624, 24.631], [10.452, 2.673, 19.391], [9.12, 9.362, 20.969], [1.716, 6.44, 20.741], [3.627, 1.225, 24.207], [7.052, 5.065, 19.471], [1.963, 3.911, 20.976], [7.854, 6.546, 17.101], [1.879, 2.374, 24.634], [5.374, 7.622, 24.629], [1.696, 3.173, 17.011], [9.19, 6.549, 20.687], [7.121, 6.474, 24.196], [3.559, 2.419, 18.718], [7.119, 5.22, 22.612], [8.892, 1.674, 18.17], [8.874, 9.062, 23.104], [0.128, 1.223, 24.208], [1.715, 9.061, 21.002], [2.705, 7.856, 18.607], [0.257, 7.742, 20.24], [7.13, 2.695, 22.813], [8.869, 7.624, 24.628], [0.047, 0.154, 18.909], [4.842, 6.674, 20.47], [1.872, 9.062, 23.104], [3.622, 7.945, 22.817], [4.065, 2.24, 15.566], [2.895, 5.404, 15.91], [1.873, 5.182, 24.578], [8.877, 2.375, 24.634], [8.46, 1.365, 20.373], [0.122, 6.476, 24.201], [8.823, 3.855, 21.061], [3.026, 7.08, 13.633], [5.561, 9.029, 21.055], [9.261, 9.216, 16.087], [10.445, 8.143, 18.235], [1.756, 5.047, 15.313], [1.276, 4.662, 10.562], [7.511, 1.542, 15.973], [6.859, 0.806, 15.349], [0.556, 9.661, 16.754], [7.287, 8.108, 19.374], [2.889, 1.126, 14.451], [0.142, 2.949, 15.612], [5.546, 1.69, 11.534], [7.171, 2.742, 18.493], [6.215, 0.073, 14.738], [1.706, 4.156, 14.444], [5.344, 5.929, 12.893], [3.472, 5.205, 20.445], [0.707, 5.542, 15.859], [8.4, 8.342, 17.649], [3.787, 3.647, 16.97], [5.933, 1.272, 20.543], [0.375, 5.64, 18.705]]}, "structure_after_r2SCAN": {"cell_angstrom": [10.5, 10.5, 30.0], "elements": "O Si O O O Si Si Si Si O O Si O O O O Si O O O O O O Si O Si O O O O O Si O O O O Si O O Si O O Si O Si Si O O O Si Si Si Si O Si Si O Si O O O Si Si O O O O O O O O O O Hf O O O Hf Hf Hf O O O Hf O O O O Hf Hf Hf Hf O Hf Hf O O O O O Hf Hf O O O Hf Hf Hf O O O O O O O Hf O O O O O O O Hf O O Hf Hf Hf O O Hf O O O O Hf O O O O O O Hf O O O O O C O O C Sn O Sn Sn O O O O O Sn O Sn Sn O O", "tags": "100111011111110000011000110101110111101010111000010100011101000001110001222211122121211111112122112221212221222211121112211212122111221122112212111111111111111111111111", "positions_angstrom": [[4.475, 8.044, 11.721], [4.524, 10.298, 6.029], [1.972, 4.996, 6.575], [3.177, 1.07, 12.456], [4.002, 9.856, 19.354], [3.939, 1.48, 11.13], [3.104, 3.962, 7.145], [8.57, 4.133, 13.155], [5.864, 8.476, 11.001], [0.714, 8.303, 10.675], [9.69, 4.124, 11.97], [0.184, 8.129, 12.217], [3.421, 9.417, 14.388], [7.569, 2.546, 10.225], [4.598, 0.019, 7.667], [3.506, 0.895, 5.366], [0.924, 6.164, 7.04], [7.426, 4.479, 6.422], [9.435, 8.549, 8.739], [0.993, 1.261, 14.285], [6.71, 9.669, 11.651], [1.912, 10.171, 6.971], [0.801, 6.593, 8.609], [9.848, 1.529, 6.373], [2.06, 0.988, 20.272], [6.84, 5.943, 12.069], [3.828, 8.836, 5.805], [8.146, 0.996, 12.315], [4.62, 3.964, 6.478], [7.988, 5.667, 13.182], [3.585, 5.589, 11.087], [10.353, 7.493, 9.538], [3.237, 8.404, 8.323], [3.686, 0.247, 10.048], [9.166, 3.635, 14.554], [0.291, 6.502, 12.498], [2.417, 8.181, 14.213], [7.57, 10.186, 7.622], [7.255, 3.23, 12.836], [2.565, 8.672, 6.849], [9.268, 8.968, 12.25], [9.697, 3.078, 6.78], [7.068, 2.081, 11.71], [6.936, 7.293, 11.203], [4.075, 6.565, 12.275], [2.15, 1.126, 6.249], [9.974, 0.565, 7.686], [9.91, 5.659, 6.656], [6.497, 2.114, 7.009], [2.88, 4.412, 10.2], [7.138, 0.727, 6.439], [8.282, 10.072, 11.56], [8.919, 4.444, 7.128], [8.658, 4.427, 8.746], [4.135, 9.626, 8.952], [7.352, 4.027, 9.616], [5.465, 8.858, 9.499], [0.023, 5.356, 11.332], [6.092, 4.233, 8.624], [1.132, 8.75, 13.374], [2.488, 2.455, 7.145], [8.942, 10.105, 8.504], [6.124, 3.7, 7.081], [1.508, 7.546, 6.366], [8.492, 1.073, 5.594], [6.967, 4.888, 10.884], [8.713, -0.007, 10.053], [9.587, 6.303, 10.355], [3.309, 4.565, 8.61], [6.03, 0.002, 5.493], [0.724, 1.404, 5.516], [3.355, 2.91, 10.586], [3.851, 2.291, 22.571], [5.601, 3.408, 22.853], [0.354, 4.818, 22.371], [5.594, 4.779, 24.322], [3.466, 4.812, 18.171], [7.41, 9.668, 20.067], [0.252, 4.121, 20.112], [7.354, 0.825, 23.962], [7.351, 10.068, 22.38], [10.495, 0.949, 16.601], [2.1, 10.028, 24.334], [7.213, 2.609, 20.108], [7.348, 7.542, 22.563], [8.017, 9.877, 18.092], [9.35, 3.146, 17.0], [5.785, 3.991, 16.592], [3.753, 8.052, 20.071], [2.071, 6.133, 17.284], [4.105, 1.056, 20.213], [7.621, 4.252, 17.114], [3.839, 4.819, 22.371], [1.824, 1.314, 18.076], [9.104, 3.406, 22.855], [9.098, 4.781, 24.322], [2.337, -0.111, 16.772], [5.298, 3.341, 20.691], [9.106, 10.029, 24.332], [5.601, 10.029, 24.335], [5.598, 8.659, 22.862], [7.33, 6.138, 20.363], [3.848, 10.067, 22.378], [1.847, 7.761, 15.732], [0.353, 2.292, 22.573], [3.844, 6.07, 23.956], [2.101, 3.409, 22.859], [10.69, 0.285, 20.462], [0.353, 10.069, 22.374], [0.347, 7.543, 22.566], [5.605, 1.972, 24.382], [2.093, 7.222, 24.386], [10.659, 2.266, 19.163], [9.341, 8.937, 20.737], [2.352, 6.358, 20.647], [3.852, 0.822, 23.962], [7.312, 4.629, 19.164], [2.145, 3.624, 20.727], [8.048, 6.144, 16.838], [2.104, 1.971, 24.389], [5.599, 7.219, 24.384], [1.841, 2.874, 16.811], [9.482, 6.084, 20.443], [7.346, 6.072, 23.951], [3.765, 2.025, 18.468], [7.344, 4.818, 22.367], [9.072, 1.257, 17.95], [9.099, 8.66, 22.858], [0.353, 0.82, 23.962], [1.842, 8.791, 20.755], [2.831, 7.548, 18.402], [0.585, 7.262, 19.983], [7.355, 2.292, 22.568], [9.094, 7.221, 24.383], [0.314, -0.262, 18.618], [5.161, 6.26, 20.228], [2.097, 8.66, 22.859], [3.846, 7.542, 22.572], [4.148, 1.932, 15.35], [3.046, 5.065, 15.637], [2.098, 4.78, 24.333], [9.102, 1.972, 24.389], [8.697, 0.937, 20.106], [0.347, 6.073, 23.956], [8.983, 3.425, 20.829], [3.034, 6.864, 13.49], [5.75, 8.661, 20.822], [9.443, 8.858, 15.884], [10.6, 7.743, 18.016], [1.859, 4.741, 15.11], [1.296, 4.675, 10.573], [7.777, 0.971, 15.66], [7.32, 0.004, 15.251], [0.71, 9.314, 16.613], [7.527, 7.673, 19.159], [2.891, 0.825, 14.355], [0.199, 2.683, 15.409], [5.52, 1.675, 11.503], [7.346, 2.307, 18.208], [6.83, -0.945, 14.865], [1.732, 3.872, 14.23], [5.429, 5.9, 12.867], [3.738, 4.839, 20.205], [0.85, 5.25, 15.73], [8.594, 7.919, 17.408], [3.954, 3.315, 16.723], [6.147, 0.849, 20.271], [0.814, 5.4, 18.711]]}, "run_times": ["melt and quench of 2 cells with the learned potential PET-MAD, 64 runs (168 atoms): 2,251 to 5,944 s each on 4 vCPUs (AMD EPYC, Intel Xeon).", "r²SCAN relaxation, 119 runs (168 atoms): 182 to 920 s each on 16 vCPUs (AMD EPYC, Intel Xeon).", "HSE06 single point, 4 runs (168 atoms): 528 to 928 s each on 16 vCPUs (AMD EPYC, Intel Xeon)."]}